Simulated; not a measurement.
{"formula": "VMo2Cr", "space_group": "P4/mmm", "property": "orbital make-up of the electronic states", "method": {"name": "r²SCAN, with Löwdin's projections of the states", "program": "our DFT code", "known_error": "In our tests on 61 crystals, our DFT code and VASP agreed within 0.05 eV on a centre and 1 point on a share nine times in ten, but another choice of orbitals often changes a share by 10 to 60% of itself, and typically moves a centre by 0.1 eV, or by 0.3 for an early metal's d and 0.7 for a metal's p."}, "notes": ["Our DFT code projects the states on free atoms' orbitals, made orthogonal by Löwdin's method, and our own script averages over energy, so counts and shares are approximate.", "A shell's centre is the mean energy of the middle 80% of its filled states, over all its element's atoms, and its marks are the means around their 10% and 90% points. Its count includes its share of the bonds, so a formally empty shell has one too.", "Energies are from the Fermi level, and states are counted down to −17 eV. A shell may have gaps between its marks, so its centre is a mean and needn't be a level. Weight in a distant band can pull a mark far out, and the centre too.", "Densities of states are of both spins, and are converged to about 5%, except beside narrow peaks and in dips. Those at the Fermi level are averaged over about 0.1 eV, so beside a steep edge they take in its tail.", "The rest of the states lies in shells that aren't named, such as most elements' outer s, or in no orbital, as between the atoms. Most metals' empty p shells aren't projected on, so their neighbours' counts and shares take in part of that weight.", "The remaining notes are on the crystal's structure and ground state.", "r²SCAN puts the magnetic metals Cr, Fe and Co too low in energy beside many of their compounds, so one that has been made can seem unstable, most of all where that element is among its competing phases."], "structure": {"cell": {"a": 4.284, "c": 3.03}, "sites": [["V", "1a", 0, 0, 0], ["Mo", "2e", 0, 0.5, 0.5], ["Cr", "1c", 0.5, 0.5, 0]], "relaxed_in": "r²SCAN", "starting_structure": "a calculated one from the Alexandria database"}, "values": {"filled_shells": {"V 3d": {"electrons_per_atom": 3.9, "centre_eV": -1.92, "lower_mark_eV": -3.9, "upper_mark_eV": -0.6}, "Mo 4d": {"electrons_per_atom": 5.3, "centre_eV": -2.58, "lower_mark_eV": -4.2, "upper_mark_eV": -0.9}, "Cr 3d": {"electrons_per_atom": 5.1, "centre_eV": -2.02, "lower_mark_eV": -3.8, "upper_mark_eV": -0.7}}, "states_at_the_fermi_level_per_eV_per_atom": 0.47, "mean_states_per_eV_per_atom_in_ranges_from_the_fermi_level": {"−1.5 to 0 eV": 1.17, "−0.3 to 0 eV": 0.48, "0 to 0.3 eV": 0.58, "0 to 1.5 eV": 0.94}, "shares_at_the_fermi_level_percent": {"Mo 4d": 31, "Cr 3d": 28, "V 3d": 23, "the rest": 17}, "states_at_the_fermi_level_per_eV_per_atom_of_its_element": {"V 3d": 0.45, "Mo 4d": 0.3, "Cr 3d": 0.54}}, "ground_state": {"method": "r²SCAN", "program": "our DFT code", "energy_above_hull_meV_per_atom": 107, "magnetic_order": "none"}, "notes_on_the_results": {"notes": ["Within 1.5 eV of the Fermi level the density of states, per eV and atom and averaged over about 0.1 eV, is highest (1.76) at −1.15 eV. Within 1.5 eV of the Fermi level it is lowest (0.45) at −0.05 eV."]}, "run_times": {"this_property": ["Our DFT code, r²SCAN single point with density of states (4 atoms, 768 k-points, 4,950-point k-mesh for the density of states): 20 s on 4 vCPUs (AMD EPYC)."]}}